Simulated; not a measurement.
{"formula": "NiMn2O4", "space_group": "P1", "property": "Bader charges", "method": {"name": "r²SCAN+U (U = 2.4 eV on Ni and 1.7 eV on Mn), with Bader's analysis of the density", "program": "our DFT code", "known_error": "In our tests on over 100 crystals, our DFT code's and VASP's mean charges of an element differed by 0.01 e in the median, and by about 0.3 e at most, in perchlorates, where our DFT code's match a calculation with all the electrons."}, "notes": ["Sites are numbered by element in the order of the structure's list, and are given only where an element's atoms differ by 0.05 e or more.", "A Bader charge is not an oxidation state: in a salt it's usually smaller, and in an alloy it also counts how the atoms share the space.", "Our own script averages the atoms' charges, and gives any maximum of the density on a bond between two like atoms of a non-metal or metalloid to those atoms.", "The remaining notes are on the crystal's structure and ground state.", "In our tests on oxides, the gap in r²SCAN with a U missed measured ones by 0.5 eV on average, and was about as often too wide as too narrow.", "r²SCAN+U can choose the wrong magnetic order, or give one to a crystal that really has none.", "With a U, an order of the d orbitals can distort a crystal far more than it really does."], "caution": "The crystal's structure or ground state is in some doubt; see the notes after the results.", "structure": {"cell": {"a": 5.929, "b": 5.96, "c": 10.228, "alpha": 73.63, "beta": 73.64, "gamma": 60.81}, "sites": [["Ni", "1a", 0, 0, 0], ["Ni", "1a", 0.0714, 0.0625, 0.3115], ["Ni", "1a", 0.5744, 0.5644, 0.8144], ["Ni", "1a", 0.8356, 0.8008, 0.5625], ["Mn", "1a", 0.0706, 0.5629, 0.8141], ["Mn", "1a", 0.0722, 0.5663, 0.311], ["Mn", "1a", 0.1527, 0.1259, 0.6245], ["Mn", "1a", 0.3104, 0.3251, 0.0634], ["Mn", "1a", 0.5102, 0.4829, 0.5021], ["Mn", "1a", 0.5764, 0.0609, 0.3129], ["Mn", "1a", 0.5784, 0.0599, 0.8129], ["Mn", "1a", 0.6344, 0.6432, 0.1252], ["O", "1a", 0.1761, 0.2306, 0.948], ["O", "1a", 0.1805, 0.6917, 0.4193], ["O", "1a", 0.1977, 0.6534, 0.9394], ["O", "1a", 0.2128, 0.2138, 0.4138], ["O", "1a", 0.4067, 0.4528, 0.1803], ["O", "1a", 0.4273, 0.4198, 0.7141], ["O", "1a", 0.4276, 0.9956, 0.1858], ["O", "1a", 0.4879, 0.925, 0.6984], ["O", "1a", 0.6475, 0.2025, 0.9431], ["O", "1a", 0.7119, 0.1482, 0.4274], ["O", "1a", 0.7185, 0.7047, 0.9176], ["O", "1a", 0.7402, 0.6682, 0.4266], ["O", "1a", 0.9335, 0.9163, 0.203], ["O", "1a", 0.9457, 0.4559, 0.7049], ["O", "1a", 0.9742, 0.8908, 0.6971], ["O", "1a", 0.9842, 0.4295, 0.1903]], "relaxed_in": "r²SCAN+U (U = 2.4 eV on Ni and 1.7 eV on Mn)", "starting_structure": "a calculated one from the Materials Project"}, "values": {"mean_charges_e": {"Ni": 1.32, "Mn": 1.78, "O": -1.22}, "charges_of_unlike_sites_e": {"Mn1": 1.98, "Mn2": 1.98, "Mn3": 1.54, "Mn4": 1.99, "Mn5": 1.54, "Mn6": 1.82, "Mn7": 1.81, "Mn8": 1.56, "O1": -1.2, "O2": -1.22, "O3": -1.17, "O4": -1.22, "O5": -1.22, "O6": -1.23, "O7": -1.22, "O8": -1.25, "O9": -1.2, "O10": -1.25, "O11": -1.22, "O12": -1.24, "O13": -1.2, "O14": -1.21, "O15": -1.24, "O16": -1.19}, "mean_basin_volumes_Å3": {"Ni": 9.4, "Mn": 8.9, "O": 11.9}}, "ground_state": {"method": "r²SCAN+U", "program": "our DFT code", "energy_above_hull_meV_per_atom": 28, "magnetic_order": "ferrimagnetic"}, "notes_on_the_results": {"notes": ["The remaining notes are on the crystal's structure and ground state.", "The crystal's relaxation began in space group Cm with 28 atoms in the primitive cell, and didn't keep that symmetry.", "The crystal lies 28 meV per atom above another structure of this formula, one built by analogy with a form of NiAl₂O₄, in space group P4_122."]}, "run_times": {"this_property": ["Our DFT code, r²SCAN+U single point with Bader charges (28 atoms, 140 k-points, spin-polarised): 3.2 min on 16 vCPUs (AMD EPYC)."]}}